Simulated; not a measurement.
{"film": "amorphous In–Ga–Zn oxide (In:Ga:Zn = 2:2:1)", "defect": "one added H", "series": "Added H atoms in amorphous In–Ga–Zn oxide (In:Ga:Zn = 2:2:1), from site to site", "method": "Plane-wave PAW DFT in our DFT code, at the one k-point (¼, ¼, ¼) and at the film's own fixed lattice. r²SCAN found the structures, with the middle of a smooth cutoff at 330 eV in the searches and then at 540 eV. HSE06, DD-PBE0 and HISS are single points at those structures, at 510 eV. DD-PBE0 has 1/ε∞ = 0.278 of exact exchange, by the film's calculated ε∞, and HISS is a double range-separated hybrid. An even number of electrons was relaxed without spin, and then tested for a lower magnetic state in r²SCAN, but in the hybrids only at saddles with a narrow gap. \"HSE06, relaxed\" is no single point, but has each structure converged again in HSE06. At each charge DFT relaxed starting structures about the site, and for a full shell that stayed there a learned potential proposed more. The lowest form at the site was taken, which needn't be the lowest in the cell. Where hops were searched, it then settled, step by step, into any lower minimum that it reaches with its electrons kept, either over less than 0.2 eV or, if that minimum is no hop away, by a way no higher than its lowest hop. Values are for the settled form unless they say otherwise. H was searched throughout one sphere, of radius 3.5 Å about an O, so its forms lie at different places. At +1 it's a hydroxyl. At −1 it was searched as H⁻ on metal, and separately as a hydroxyl beside two electrons that metals trap within 4.2 Å of the H, and a level takes the lower of those in each method unless it says otherwise. That second search mostly began by drawing two metals together as the O between them made way. It had no learned potential, hops or settling, so how fast its form arises is unknown, and charge 0 wasn't started from it. A formation energy has the Fermi level at the conduction edge, counts O from ½O₂ and H from ½H₂ at rest, and has Kumagai and Oba's correction for a charge's images. A level (q/q′) is the Fermi level at which those charges tie. Levels are counted from the same method's conduction edge in the perfect cell, with its atoms at rest, so a negative one is in the gap and a positive one in the band. That edge is at Γ, from a 2×2×2 mesh. Electrons that spread over more than a quarter of the atoms are the band's, and give no value. Atoms' shares and charges, lengths and harmonic wavenumbers are r²SCAN's. A free energy adds the ideal gas and three modes for each atom that comes or goes, and no other change in the film's vibrations or edges. To see whether the glass itself had relaxed, each full shell's form was undone, with any missing O put back in the best of up to 25 holes. A form one hop away wasn't, and may include such a gain. It's the end of one of the lowest few hops, and others may end lower. In, Ga and Zn count as bonded to O within 2.65, 2.35 and 2.5 Å, and to H within 2.45, 2.2 and 2.25. A bond to O is broken or made if it passes that by 0.15 Å on both sides. Coordinates are in Å from the O, the vacant site, the H or the middle of two H.", "film's_making": "The film is modelled by 8 cubic, periodic and stoichiometric cells of 168 atoms, with no surface and no hydrogen of their own. A learned potential cooled each from a melt, at 10 K/ps from 1,900 to 700 K, at no pressure. r²SCAN relaxed the cells to zero pressure, though a cube keeps a shear stress of about 1 GPa, and aged them: it put a vacancy (neutral, and +2) or a proton at each O, or a hydride beside each metal atom, relaxed, undid that and relaxed again, and kept any form that was over 0.04 eV lower with no O–O or metal–metal bond. A wider search can still find lower ones. A sputtered or ALD film isn't made so, and its structure may differ.", "known_errors": "At 34 sites r²SCAN's search was repeated with twice the effort and another seed. Of their 60 forms, 49 kept their energy within 0.05 eV. Seven came out lower, by up to 0.4 eV (about 30% of r²SCAN's gap), and four higher, by up to 0.75. Forms in five compositions were relaxed again in cells eight times as large, in r²SCAN at the lower cutoff and with no new search. Some bare vacancies then gave their electrons to the band, and fell by 0.4 to 1.5 eV (30% of r²SCAN's gap or more), so the small cell can hold forms that a film wouldn't. They were all three neutral ones whose filled level lay within 0.3 eV of the conduction edge, three of 13 from there to 0.7, and seven of nine at +1 within 0.6, but none of 13 deeper forms. With electrons kept at the defect, 39 levels moved by 0.05 eV (root mean square; 4% of that gap), and 81 formation energies by 0.06, but 20 others, in which more than five atoms move over 0.5 Å, by 0.18 (15%). At the same structures, 16 r²SCAN levels differed in VASP by 0.04 eV, and 40 formation energies by 0.07 (root mean squares; 3 and 5% of the gap). From each method's conduction edge, 29 levels lay on average 0.57 eV higher in r²SCAN than in the RPA with G₀W₀'s edge, and 0.40 higher in HSE06 (19 and 14% of G₀W₀'s gap). DD-PBE0's and HISS's differed from the RPA's by 2 and 5% of it (root mean squares), though their gaps are 17% wider. Those tests were made before the hydroxyl was searched at −1. With about twice the starts its energy stayed within 0.05 eV at 17 of 24 sites, fell at six, by up to 0.3 eV (about 25% of r²SCAN's gap), and rose at one, by 0.4. A site then also starts from the whole cell's other minima, which lowered about one in eight, by a median of 0.3 eV and up to 1.2. Others may be missed by as much. In cells eight times as large, 20 forms with two electrons trapped beside one H were relaxed again too. Five of the nine whose filled level lay over r²SCAN's conduction edge or within 0.3 eV of it gave them to the band, but none of 11 deeper ones. With their electrons kept, their levels moved by 0.05 eV (root mean square; 3% of r²SCAN's gap). With the hydroxyl, 13 r²SCAN levels differed in VASP by 0.02 eV (2% of the gap), and 11 lay on average 0.57 eV over the RPA's, HSE06's 0.36 over, DD-PBE0's 0.04 under and HISS's 0.06 over (19, 12, 1 and 2% of G₀W₀'s gap). The correction for images puts its whole charge at the H, which by a model of two point charges lowers its level by about 0.02 eV.", "lab_check": "We found no measured thermodynamic level or formation energy of this defect in an amorphous film, so those and their trends with composition are unchecked. r²SCAN and HSE06 make H a shallow donor in crystalline ZnO, In₂O₃ and β-Ga₂O₃, as H or muonium is observed to be, while DD-PBE0 and HISS put its (+1/−1) level 0.3 eV under β-Ga₂O₃'s conduction edge. In dense amorphous InGaZnO₄ each method makes the lowest H⁺ stabler than the lowest H⁻ up to the conduction edge, in all eight cells, and in HSE06 no neutral atom was stable at any of 58 sites, as measured carriers and muons imply. A hydroxyl beside two trapped electrons, which was searched after that check, is stabler than the cell's lowest H⁺ at the edge in one of them in DD-PBE0 and HISS, and in none in r²SCAN or HSE06. With no bar set, H⁻'s filled level there (at the 50 or so sites where it stood out from the valence band) was on average 27% shallower in HSE06 than a measured state that grows with H but may be OH's, and 3 to 6% deeper in HISS and DD-PBE0. Five of hydrogen's harmonic wavenumbers in crystalline ZnO and In₂O₃ were 5.3% from measured ones in r²SCAN (root mean square, with the stretches' anharmonicity taken out), which just misses our bar of 5%. HSE06's gap of amorphous InGaZnO₄ is 21% under measured ones, and DD-PBE0's and HISS's are 8 to 9% over.", "cell": {"atoms": "In28 Ga28 Zn14 O98", "side_Å": 13.03, "film's_density_g/cm³": 5.88}, "site": "cell 6, site 74, an O that was chosen at random, apart from its cell's others", "cell's_gap_eV": {"r²SCAN": 1.48, "HSE06": 2.6, "DD-PBE0": 3.57, "HISS": 3.51, "HSE06, relaxed": 2.67}, "calculated_static_permittivity_in_the_correction": 12.5, "charges": [{"charge": "+1", "starting_structures": "50, of which 3 went to another place or bonding", "hydrogen_is": "a hydroxyl", "hydrogen": [{"nearest_O_Å": 0.985, "next_O_Å": 1.85, "between_those_O_Å": 2.82, "nearest_O's_metals": "Zn at 1.99 Å (4 O), In at 2.12 Å (6 O), In at 2.55 Å (6 O)", "Bader_charge_e": 0.62}], "from_the_chosen_site_Å": 2.77, "film's_change": {"furthest_move": "Zn by 0.48 Å", "bonds_broken": "1 Zn–O"}, "atoms_within_3.5_Å_xyz": "H 0.00 0.00 0.00; O 0.78 0.07 -0.59; O -1.42 -0.51 1.07; Zn 0.42 -1.05 -2.19; Zn -2.24 -1.49 -0.44; Ga -2.18 1.11 1.29; O -0.68 -2.36 -1.27; In 1.76 1.92 -0.93; O 1.26 -0.35 2.58; In 2.61 -0.82 0.95; O -1.71 2.45 0.09; O 1.84 -2.61 0.27; O 2.90 1.21 0.68; In -0.64 -1.34 2.94; Zn 1.33 1.63 2.58; O -3.01 -0.21 -1.61; O -1.12 1.89 2.64; O 1.07 3.10 1.20", "H's_wavenumbers_cm⁻¹": [3341, 1015, 844], "formation_energy_eV": {"r²SCAN": -1.29, "HSE06": -1.09, "DD-PBE0": -0.69, "HISS": -0.78, "HSE06, relaxed": -1.05}, "of_which_the_images'_correction_in_r²SCAN_eV": 0.12, "to_add_for_a_free_energy_eV": {"for its H, against 0.05 bar of H₂": {"100 °C": 0.44}}}, {"charge": "0", "searched_without": "any start from the hydroxyl beside trapped electrons, which with one electron may be a form too, and the lowest", "starting_structures": "2, of which 1 trapped their charge elsewhere in the film and 1 gave electrons to the conduction band", "no_form": "r²SCAN found none here, and the hybrids weren't tried."}, {"charge": "−1", "searched_as": "H⁻ on metal", "starting_structures": "45, of which 12 went to another place or bonding and 6 gave electrons to the conduction band", "hydrogen_is": "H on metal", "hydrogen": [{"nearest_O_Å": 2.423, "its_metals": "In at 1.81 Å (4 O), Ga at 1.91 Å (4 O)", "Bader_charge_e": -0.43}], "from_the_chosen_site_Å": 3.14, "film's_change": {"furthest_move": "O by 1.18 Å", "move_over_0.5_Å": "1 O", "bonds_broken": "1 In–O", "bonds_made": "1 Ga–O"}, "atoms_within_3.5_Å_xyz": "H 0.00 0.00 0.00; In -1.63 0.27 0.74; Ga 1.34 1.11 -0.79; O -0.19 1.33 -2.02; O 2.52 0.18 0.40; O -1.23 -0.83 2.48; O 1.30 2.69 0.17; O 1.01 -2.87 0.41; O -1.37 1.88 2.09; O -3.01 -1.19 0.01; Zn -2.09 1.31 -2.16; In 2.88 -1.82 0.07; In -0.77 -3.15 -1.08; O -0.88 -1.94 -2.71; O -3.13 1.45 -0.35; Zn -0.27 3.25 1.23; O 2.39 0.89 -2.38", "H's_wavenumbers_cm⁻¹": [1518, 805, 570], "highest_filled_Kohn–Sham_level_with_over_8%_on_H,_where_near_or_over_the_valence_edge_eV": {"HISS": -3.13, "HSE06, relaxed": -2.35}, "formation_energy_eV": {"r²SCAN": 1.22, "HSE06": 1.09, "DD-PBE0": 0.7, "HISS": 0.84, "HSE06, relaxed": 1.04}, "of_which_the_images'_correction_in_r²SCAN_eV": 0.1, "to_add_for_a_free_energy_eV": {"for its H, against 0.05 bar of H₂": {"100 °C": 0.29, "250 °C": 0.41}}}, {"charge": "−1", "searched_as": "a hydroxyl beside two trapped electrons", "starting_structures": "95, of which 43 gave electrons to the conduction band, 24 went to another place or bonding and 4 trapped their charge elsewhere in the film", "hydrogen_is": "a hydroxyl", "hydrogen": [{"nearest_O_Å": 0.981, "next_O_Å": 2.03, "between_those_O_Å": 2.98, "nearest_O's_metals": "Zn at 2.01 Å (4 O), In at 2.14 Å (6 O), In at 2.54 Å (6 O)", "Bader_charge_e": 0.61}], "trapped_electrons": {"of_the_highest_filled_level": "In with 3 O has 23% (and gains 0.73 e), Ga with 3 O has 13% (and gains 0.43 e)", "closest_of_those_metals": "In–Ga at 2.71 Å, against 3.60 in the perfect film"}, "from_the_chosen_site_Å": 2.94, "film's_change": {"furthest_move": "O by 1.47 Å", "move_over_0.5_Å": "2 O, 1 Zn, 1 Ga and 1 In", "bonds_broken": "1 In–O, 1 Ga–O and 1 Zn–O", "bonds_made": "1 Ga–O"}, "atoms_within_3.5_Å_xyz": "H 0.00 0.00 0.00; O 0.80 -0.03 -0.57; O -1.58 -0.53 1.17; Zn 0.42 -1.17 -2.17; In 1.84 1.82 -0.89; Zn -2.23 -1.55 -0.40; O -0.66 -2.50 -1.25; O 1.27 -0.49 2.56; O -1.86 2.26 0.13; In 2.64 -0.94 0.94; Ga -2.73 0.93 1.16; Zn 1.21 1.51 2.63; O -2.74 -0.32 -1.76; In -0.66 -1.40 2.88; O 1.12 2.98 0.92; O 3.06 1.07 0.68; O 1.84 -2.74 0.29; O -0.78 1.78 2.70", "H's_wavenumbers_cm⁻¹": [3437, 987, 798], "trapped_electrons'_Kohn–Sham_level_eV": {"r²SCAN": -0.7, "HSE06": -1.37, "DD-PBE0": -2.24, "HISS": -1.94, "HSE06, relaxed": -1.41}, "formation_energy_eV": {"r²SCAN": 0.26, "HSE06": 0.16, "DD-PBE0": -0.23, "HISS": -0.05, "HSE06, relaxed": 0.12}, "of_which_the_images'_correction_in_r²SCAN_eV": 0.07, "to_add_for_a_free_energy_eV": {"for its H, against 0.05 bar of H₂": {"100 °C": 0.44}}, "relaxed_at_+1,_in_r²SCAN_at_the_lower_cutoff": {"over_the_form_given_at_+1_eV": 0.0, "film's_furthest_atom_from_its_first_place_Å": 0.49}}], "level_(+1/−1)_from_the_conduction_edge_eV": {"r²SCAN": 0.77, "HSE06": 0.62, "DD-PBE0": 0.23, "HISS": 0.37, "HSE06, relaxed": 0.58}, "that_level_with_each_form_at_−1_eV": {"searched as H⁻ on metal": {"r²SCAN": 1.25, "HSE06": 1.09, "DD-PBE0": 0.69, "HISS": 0.81, "HSE06, relaxed": 1.04}, "searched as a hydroxyl beside two trapped electrons": {"r²SCAN": 0.77, "HSE06": 0.62, "DD-PBE0": 0.23, "HISS": 0.37, "HSE06, relaxed": 0.58}}, "stable_charge_at_the_conduction_edge,_before_any_hop": {"r²SCAN": "+1", "HSE06": "+1", "DD-PBE0": "+1", "HISS": "+1", "HSE06, relaxed": "+1"}, "those_methods_agree_on_it": true, "notes": ["In the first form at −1, the film doesn't go back once the defect is undone, but in r²SCAN stays 0.67 eV over where it began."], "note_on_the_runs": "A run of rough relaxations has up to four, with the time of all and the steps of the longest.", "run_times": ["rough r²SCAN relaxations of a search, in our DFT code, 30 runs (168 to 169 atoms): 37 to 523 s each on 8 vCPUs (AMD EPYC).", "relaxations with a learned potential, and not DFT, 2 runs (169 atoms): 7 s each on one shared H100.", "r²SCAN relaxation and single point, in our DFT code, 5 runs (168 to 169 atoms): 235 to 297 s each on 8 vCPUs (AMD EPYC).", "single points in HSE06, DD-PBE0, HISS, with the search for lower states, in our DFT code, 3 runs (168 to 169 atoms): 38 to 53 s each on one H200.", "HSE06 relaxation and single point, in our DFT code, 3 runs (168 to 169 atoms): 22 to 29 s each on one H200.", "r²SCAN force constants by finite differences, in our DFT code, 3 runs (169 atoms): 239 to 789 s each on 8 vCPUs (AMD EPYC, Intel Xeon).", "the molecule H₂ in each method, in our DFT code (2 atoms): 50 s on one H200.", "rough r²SCAN relaxations of a search, in our DFT code, 26 runs (168 to 169 atoms): 187 to 2,979 s each on 4 vCPUs (AMD EPYC, Intel Xeon).", "single points in HSE06, DD-PBE0, HISS, with the search for lower states, in our DFT code (169 atoms): 67 s on one H100.", "HSE06 relaxation and single point, in our DFT code (169 atoms): 41 s on one H100.", "single points in r²SCAN, HSE06, DD-PBE0, HISS, with the search for lower states, in our DFT code (168 atoms): 126 s on one H200.", "single points in HSE06, with the search for lower states, in our DFT code (168 atoms): 36 s on one H200."]}